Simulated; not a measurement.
{"formula": "Ag2Ga2Se3S", "space_group": "C2", "property": "quasiparticle band gap", "method": {"name": "G₀W₀ from r²SCAN with the DFT code's correction for the incomplete basis, without phonons or spin–orbit coupling, but for the values that name the coupling", "program": "The DFT code, with the basis correction from", "known_error": "In our tests on 29 compounds of Ag, G₀W₀ from r²SCAN with the basis correction and the self-energy's diagonal alone missed 16 measured band gaps by 0.2 eV on average (by 7% in the median) and by 0.4 at worst, and was too wide in 4 and too narrow in 12. It lay from 0.27 eV below to 0.70 eV above the 13 measured optical gaps, which excitons can lower, and differed from them by 9% in the median. Spin–orbit coupling was included in those tests."}, "notes": ["For the gap with spin–orbit coupling, each band edge is moved as the coupling moves it in r²SCAN."], "values": {"band_gap_eV": 1.91, "gap_type": "direct", "valence_top_at": "Γ", "conduction_bottom_at": "Γ", "least_direct_gap_eV": 1.91, "numerical_error_eV": 0.25, "quasiparticle_weight_at_valence_top": 0.76, "quasiparticle_weight_at_conduction_bottom": 0.79, "gap_between_the_same_states_in_r²SCAN_eV": 1.07, "gap_between_the_same_states_with_bare_exchange_eV": 7.5, "band_gap_with_spin_orbit_eV": 1.89, "least_direct_gap_with_spin_orbit_eV": 1.89}, "structure": {"cell": {"a": 12.29, "b": 6.011, "c": 5.883, "beta": 118.43}, "sites": [["Ag", "4c", 0.1139, 0, 0.8276], ["Ga", "4c", 0.1246, 0.4961, 0.3764], ["Se", "2a", 0, 0.7206, 0], ["Se", "4c", 0.2429, 0.2359, 0.2699], ["S", "2b", 0, 0.3002, 0.5]], "relaxed_in": "r²SCAN", "starting_structure": "a calculated one from the Materials Project"}, "ground_state": {"method": "r²SCAN", "program": "dft", "energy_above_hull_meV_per_atom": 2, "band_gap_eV": 1.07, "magnetic_order": "none"}, "notes_on_the_results": {"notes": ["On 64 k-points, with the screening and the empty bands cut off at 100 eV, G₀W₀'s gap is an unconverged 1.63 eV between the final edge states. Extrapolating the mesh, from 27 and 64 points, changes that by +0.04 eV. The DFT code's own correction for the incomplete basis, taken from two further runs on that finer mesh, one without it and one with it and with the program's own choice of bands and screening cutoff, changes it by +0.24 eV. The numerical error is about ±0.25 eV, mostly from the basis. The basis's share of that error isn't measured for this crystal, but is taken as 40% of the correction, and at least 0.25 eV.", "The compact d levels of Ag converge very slowly with the basis in GW, so where they form a band edge, the gap rests on the DFT code's correction for that basis, and may be off by a few tenths of an eV.", "As is usual, this G₀W₀ takes only the self-energy's diagonal, and linearises the quasiparticle equation. The weights Z are from the runs without the basis correction.", "The DFT code gives the quasiparticle levels and their correction for the basis, and our own scripts extrapolate them in k-points and interpolate them onto a denser mesh of k-points."]}, "run_times": {"this_property": ["G₀W₀@r²SCAN quasiparticle energies with their ground state (8 atoms, 3×3×3 k-mesh, 493 bands, 100 eV screening cutoff): 72 s on 4 vCPUs (AMD EPYC).", "G₀W₀@r²SCAN quasiparticle energies with their ground state (8 atoms, 4×4×4 k-mesh, 493 bands, 100 eV screening cutoff): 52 s on 16 vCPUs (AMD EPYC).", "r²SCAN single point with band energies, 2 runs (8 atoms, 60 k-points): 6 s (bands at 1 k-point) and 22 s (bands at 22 k-points) on 4 vCPUs (Intel Xeon).", "G₀W₀@r²SCAN quasiparticle energies without the basis correction, with their ground state (8 atoms, 4×4×4 k-mesh, 493 bands, 100 eV screening cutoff): 2.8 min on 4 vCPUs (Intel Xeon).", "G₀W₀@r²SCAN quasiparticle energies with the basis correction, with their ground state (8 atoms, 4×4×4 k-mesh, 315 bands, 100 eV screening cutoff): 3.0 min on 4 vCPUs (Intel Xeon).", "r²SCAN+SOC single point with band energies (8 atoms, 60 k-points, with a search for the band edges over many further k-points): 42 s on 4 vCPUs (Intel Xeon 6975P-C).", "Together these used 47 vCPU-minutes."]}}